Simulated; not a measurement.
{"formula": "BaAg2SnF8", "space_group": "P2/m", "property": "band gap under pressure", "method": {"name": "r²SCAN, from cells of slightly less and more volume with the shape and atoms relaxed, at 0 K", "program": "our DFT code", "known_error": "In our tests of r²SCAN on nine mostly stiff crystals without moments, the gap's dE/d ln V was on average 1.0 eV from the measured one and its dE/dP 7 meV per GPa, though a soft crystal's error per GPa can be many times that."}, "notes": ["The slopes leave out spin–orbit coupling, which can change them.", "The remaining notes are on the crystal's structure and ground state.", "r²SCAN puts Cu's and Ag's filled d levels too high, so such a compound's gap is typically 1 to 2 eV too narrow, and can close."], "caution": "Some of these results are doubtful; see the notes after them.", "values": {"gap_slope_with_pressure_meV_per_GPa": -18.9, "gap_slope_with_log_volume_eV": 0.66, "least_direct_gap_slope_with_log_volume_eV": 0.66, "hydrostatic_bulk_modulus_GPa": 34.9}, "structure": {"cell": {"a": 4.48, "b": 7.812, "c": 5.542, "beta": 97.31}, "sites": [["Ag", "2i", 0, 0.2487, 0], ["Ba", "1g", 0.5, 0, 0.5], ["Sn", "1h", 0.5, 0.5, 0.5], ["F", "2m", 0.0308, 0, 0.7558], ["F", "2n", 0.1166, 0.5, 0.2816], ["F", "4o", 0.3897, 0.3091, 0.7092]], "relaxed_in": "r²SCAN", "starting_structure": "a calculated one from the Alexandria database"}, "ground_state": {"method": "r²SCAN", "program": "our DFT code", "energy_above_hull_meV_per_atom": 73, "band_gap_eV": 1.99, "band_gap_with_spin_orbit_eV": 1.93, "magnetic_order": "none"}, "repeats": [{"of": "a calculation under pressure", "report": ["This is VASP's calculation of the response to pressure, in r²SCAN, after the crystal was relaxed again.", "Under pressure: with 2% less and more volume (steps of 0.02 in ln V), and the shape and atoms relaxed, the pressure changes by +0.75 and −0.64 GPa, which is a bulk modulus of 34.8 GPa.", "The r²SCAN gap changes by −12 meV when squeezed and by +14 meV when stretched, so dE/d ln V is 0.64 eV and dE/dP is −18.4 meV per GPa.", "The gap stays direct, so the least direct gap has the same slope.", "To allow for noise, this repeat takes a kink 1.5 times as large as a first run would. It may leave a strained cell's shape less fully relaxed, and doesn't refine its search for the band edges."], "run_times": {"this_calculation": ["The learned potential PET-OMat, finite-difference Hessian to precondition DFT's relaxation, 4 runs (12 atoms): 12 to 13 s each on 4 vCPUs (AMD EPYC), summing to 49 s."]}}], "notes_on_the_results": {"notes": ["With 2% less and more volume (steps of 0.02 in ln V), and the shape and atoms relaxed, the pressure changes by +0.74 and −0.65 GPa, which is a bulk modulus of 34.9 GPa. Each 1% of volume changes a by 0.39%, b by 0.05% and c by 0.43%, and the angles too.", "The r²SCAN gap changes by −11 meV when squeezed and by +15 meV when stretched, so dE/d ln V is 0.66 eV and dE/dP is −18.9 meV per GPa.", "The gap stays direct, so the least direct gap has nearly the same slope.", "A slope of under 1 eV in the volume is within the method's error, so even its sign is unsure."]}, "run_times": {"this_property": ["Our DFT code, r²SCAN relaxation in a fixed cell, 7 runs (12 atoms, 216 k-points): from 12 s (2 steps) to 18 s (5 steps) on 16 vCPUs, summing to 1.7 min.", "Our DFT code, r²SCAN single point with band energies, 3 runs (12 atoms, 48 k-points, bands at 74 k-points): 19 to 24 s each on 4 vCPUs (AMD EPYC), summing to 64 s.", "Together these used 31 vCPU-minutes."]}}